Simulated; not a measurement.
{"formula": "Rb2RhBr2F4", "space_group": "I4/mmm", "property": "relaxed structure and formation energy", "method": {"name": "r²SCAN", "program": "dft", "known_error": "On oxides and halides in our tests, it missed measured formation enthalpies by 0.07 eV per atom and volumes by 1% on average. Its competing phases and elements may have used any of our builds. Put on one zero, their energies agreed within 0.13 meV per atom in nine of ten, but about one magnetic run in fifty ended in another state."}, "notes": ["A learned potential took the relaxation's first steps, and DFT finished it. No distortion of lower symmetry was looked for, except any that an order of spins or orbitals brings, so the crystal may be unstable against one.", "The hull is built from a list of measured and predicted phases of these elements, in the same method. Most of those were relaxed by a learned potential and then loosely by DFT, which in a few left the potential's cell as it was.", "In our tests the cohesive energies of 22 transition metals missed by 0.4 eV per atom on average, and a compound carries its elements' errors in proportion.", "The formation energy is relative to bcc Rb, fcc Rh, solid Br₂ and F₂ molecules.", "Our list of phases has no other structure of this formula, so none was compared.", "The calculation leaves out spin–orbit coupling, which is strong on Rh, and can change or remove the moments, and with them the order and any gap.", "r²SCAN can choose the wrong magnetic order, or give one to a crystal that really has none."], "caution": "Some of these results are doubtful; see the notes after them.", "values": {"formation_energy_eV_per_atom": -1.992, "energy_above_hull_meV_per_atom": 44, "cohesive_energy_eV_per_atom": 3.45, "band_gap_eV": 0.39, "gap_is_direct": true, "least_direct_gap_eV": 0.39, "density_g_per_cm3": 4.2, "volume_Å3_per_atom": 22.4, "magnetic_order": "ferromagnetic", "kind_of_order_is_decided_in_this_method": false, "net_moment_μB_per_formula_unit": 1.0, "dimensions_of_bonding": 3, "is_polar": false, "nearest_neighbours_Å": {"Rh–F": 1.91, "Rh–Br": 2.48, "Rb–F": 3.27}, "neighbours": {"Rb": "8 F at 3.27 Å and 4 Br at 3.46 Å [distorted RbF₈Br₄ cuboctahedron]", "Rh": "4 F at 1.91 Å and 2 Br at 2.48 Å [RhF₄Br₂ octahedron]", "Br": "1 Rh at 2.48 Å and 4 Rb at 3.46 Å", "F": "1 Rh at 1.91 Å and 4 Rb at 3.27 Å"}, "lowest_mixture_of_other_formulas": [{"formula": "Rb2RhF6", "space_group": "P-3m1", "share_of_atoms": 0.667, "formation_energy_eV_per_atom": -2.463, "structure_is_from": "the Materials Project"}, {"formula": "Rb3Rh2Br9", "space_group": "P6_3/mmc", "share_of_atoms": 0.259, "formation_energy_eV_per_atom": -1.214, "structure_is_by_analogy": true}, {"formula": "RbBr3", "space_group": "Pnma", "share_of_atoms": 0.074, "formation_energy_eV_per_atom": -1.064, "structure_is_by_analogy": true}], "energy_above_that_mixture_meV_per_atom": 44}, "structure": {"cell": {"a": 6.886, "c": 8.504}, "sites": [["Rb", "4d", 0, 0.5, 0.25], ["Rh", "2a", 0, 0, 0], ["Br", "4e", 0, 0, 0.2919], ["F", "8h", 0.1966, 0.1966, 0]], "relaxed_in": "r²SCAN", "before_relaxation": {"source": "a calculated one from the Alexandria database", "space_group": "I4/mmm", "cell": {"a": 7.013, "c": 8.585}, "sites": [["Rb", "4d", 0, 0.5, 0.25], ["Rh", "2a", 0, 0, 0], ["Br", "4e", 0, 0, 0.2899], ["F", "8h", 0.1979, 0.1979, 0]]}}, "notes_on_the_results": {"notes": ["Another state ties with parallel spins, which are shown by convention.", "The lowest orders that were compared lie within 1 meV per magnetic atom of each other, so in this method the crystal would order only below about 10 K, if at all, unless other pairs of spins couple more strongly.", "The magnetic order is undecided, since the lowest states are too close to rank with confidence.", "The gap depends on the order: in r²SCAN and on the same k-points, another state, with opposed spins and no net moment, has a gap that is 0.09 eV wider.", "The band gap is direct, at the zone-boundary point k = (0, 0, 1). Both edges of the gap belong to the minority spin. Here k is in the reciprocal axes of the conventional cell.", "Without a U, the gap in r²SCAN of a compound with moments on an open d shell can be several times too narrow."]}, "run_times": {"relaxation_and_ground_state": ["The learned potential PET-MAD, first guess at the structure, which DFT may not use (9 atoms): 11 s on 4 vCPUs (AMD EPYC).", "r²SCAN single point, 8 runs: from 10 s (9 atoms, 75 k-points, spin-polarised) to 21 s (9 atoms, 192 k-points, spin-polarised) on 4 vCPUs (Intel Xeon), summing to 2.0 min.", "r²SCAN single point, 3 runs (18 atoms, spin-polarised): from 9 s (64 k-points, light settings) to 21 s (108 k-points) on 16 vCPUs (Intel Xeon), summing to 40 s.", "r²SCAN relaxation (9 atoms, 5×5×5 k-mesh, spin-polarised, 6 steps): 14 s on 16 vCPUs (Intel Xeon).", "r²SCAN single point with band energies (9 atoms, 6×6×6 k-mesh, bands at 66 k-points, spin-polarised): 9 s on 16 vCPUs (Intel Xeon).", "r²SCAN single point with band energies (9 atoms, 6×6×6 k-mesh, bands at 10 k-points, spin-polarised): 15 s on 4 vCPUs (Intel Xeon).", "Together these used 27 vCPU-minutes."]}}